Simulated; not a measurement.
{"formula": "KNbOBr2Cl2", "space_group": "C2", "property": "relaxed structure and formation energy", "method": {"name": "r²SCAN+rVV10", "program": "dft", "known_error": "On layered crystals in our tests, it missed measured formation enthalpies by 0.08 eV per atom and volumes by 1.9% on average. Its competing phases and elements may have used any of our builds. Put on one zero, their energies agreed within 0.13 meV per atom in nine of ten, but about one magnetic run in fifty ended in another state."}, "notes": ["A learned potential took the relaxation's first steps, and DFT finished it. No distortion of lower symmetry was looked for, except any that an order of spins or orbitals brings, so the crystal may be unstable against one.", "The hull is built from a list of measured and predicted phases of these elements, in the same method. Most of those were relaxed by a learned potential and then loosely by DFT, which in a few left the potential's cell as it was.", "In our tests the cohesive energies of 22 transition metals missed by 0.4 eV per atom on average, and a compound carries its elements' errors in proportion.", "Our list of phases has no other structure of this formula, so none was compared.", "The gap of a halide in r²SCAN+rVV10 is typically 25 to 35% too narrow, by our tests."], "structure": {"cell": {"a": 12.836, "b": 3.995, "c": 7.286, "beta": 104.86}, "sites": [["K", "2a", 0, 0, 0], ["Nb", "2b", 0, 0.4383, 0.5], ["O", "2b", 0, 0.9973, 0.5], ["Br", "4c", 0.1475, 0.5066, 0.3265], ["Cl", "4c", 0.1326, 0.5045, 0.798]], "relaxed_in": "r²SCAN+rVV10", "before_relaxation": {"source": "a calculated one from the Open Quantum Materials Database", "space_group": "C2", "cell": {"a": 14.147, "b": 4.115, "c": 7.458, "beta": 106.69}, "sites": [["K", "2a", 0, 0, 0], ["Nb", "2b", 0, 0.4331, 0.5], ["O", "2b", 0, 0.9993, 0.5], ["Br", "4c", 0.1346, 0.5065, 0.3347], ["Cl", "4c", 0.1237, 0.5042, 0.7975]]}}, "values": {"formation_energy_eV_per_atom": -1.901, "energy_above_hull_meV_per_atom": 5, "cohesive_energy_eV_per_atom": 4.21, "band_gap_eV": 2.21, "gap_is_direct": true, "least_direct_gap_eV": 2.21, "density_g_per_cm3": 3.48, "volume_Å3_per_atom": 25.8, "magnetic_order": "none", "dimensions_of_bonding": 2, "is_polar": true, "nearest_neighbours_Å": {"Nb–O": 1.76, "Nb–Cl": 2.41, "Nb–Br": 2.55, "K–Cl": 3.2}, "neighbours": {"K": "4 Cl (2 at 3.20 and 2 at 3.23 Å) and 4 Br (2 at 3.29 and 2 at 3.32 Å) [KCl₄Br₄ cube]", "Nb": "2 O at 1.76 and 2.23 Å, 2 Cl at 2.41 Å and 2 Br at 2.55 Å [NbO₂Cl₂Br₂ octahedron, uneven bonds, angles 84 to 96°]", "O": "2 Nb at 1.76 and 2.23 Å (180° apart)", "Br": "1 Nb at 2.55 Å and 2 K at 3.29 and 3.32 Å", "Cl": "1 Nb at 2.41 Å and 2 K at 3.20 and 3.23 Å"}, "shortest_distances_of_other_pairs_Å": {"K–O": 3.64, "K–K": 4.0, "Nb–Nb": 4.0}, "lowest_mixture_of_other_formulas": [{"formula": "KNbOBr4", "space_group": "C2", "share_of_atoms": 0.5, "formation_energy_eV_per_atom": -1.705, "structure_is_from": "OQMD"}, {"formula": "KNbOCl4", "space_group": "C2", "share_of_atoms": 0.5, "formation_energy_eV_per_atom": -2.108, "structure_is_from": "OQMD"}], "energy_above_that_mixture_meV_per_atom": 5}, "notes_on_the_results": {"notes": ["Through its 2 O, 2 Br and 2 Cl, Nb shares corners with 2 Nb (Nb–O–Nb 180°). That count leaves out K.", "The strongest bonds, judged by their lengths, form layers, and the shortest contact between those is Br–Br at 3.73 Å.", "The formation energy is relative to bcc K, bcc Nb, O₂ molecules, solid Br₂ and Cl₂ molecules.", "No moments survive from a start with parallel spins.", "The band gap is direct, at Γ."]}, "run_times": {"relaxation_and_ground_state": ["The learned potential PET-MAD, first guess at the structure, which DFT may not use (7 atoms): 13 s on 4 vCPUs (Intel Xeon).", "r²SCAN+rVV10 single point (7 atoms, 60 k-points, spin-polarised): 9 s on 4 vCPUs (AMD EPYC).", "r²SCAN+rVV10 relaxation (7 atoms, 60 k-points, 8 steps): 27 s on 4 vCPUs (Intel Xeon).", "r²SCAN+rVV10 relaxation (7 atoms, 225 k-points, 4 steps): 13 s on 16 vCPUs (Intel Xeon).", "r²SCAN+rVV10 single point with band energies, 2 runs (7 atoms, 60 k-points): 21 s (bands at 5 k-points) and 47 s (bands at 86 k-points) on 4 vCPUs (Intel Xeon).", "Together these used 11 vCPU-minutes."]}}